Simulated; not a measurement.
{"formula": "BaLaAlS4", "space_group": "P2_1/m", "property": "quasiparticle band gap", "method": {"name": "G₀W₀ from r²SCAN, without phonons or spin–orbit coupling, but for the values that name the coupling", "program": "dft", "known_error": "In our tests on 44 semiconductors without heavy atoms, none an oxide, G₀W₀ from r²SCAN missed the measured band gap by 0.15 eV on average, and was more often too wide."}, "notes": ["For the gap with spin–orbit coupling, each band edge is moved as the coupling moves it in r²SCAN.", "Excitons absorb light below this gap: by some tens of meV in a covalent semiconductor, by up to several tenths of an eV in an oxide, and by 1 to 4 eV where molecular ions or separate groups, such as NO₂⁻ or VO₄³⁻, hold them.", "The DFT code gives the quasiparticle levels, and our own scripts extrapolate them in plane waves and k-points and interpolate them onto a denser mesh of k-points.", "Coordinates of k are in the reciprocal axes of the conventional cell."], "values": {"band_gap_eV": 3.24, "gap_type": "indirect", "valence_top_at": "Γ", "conduction_bottom_at": "zone-boundary point k = (0.5, 0, 0)", "least_direct_gap_eV": 3.44, "least_direct_gap_at": "zone-boundary point k = (0.5, 0, 0)", "numerical_error_eV": 0.1, "quasiparticle_weight_at_valence_top": 0.78, "quasiparticle_weight_at_conduction_bottom": 0.81, "gap_between_the_same_states_in_r²SCAN_eV": 2.14, "gap_between_the_same_states_with_bare_exchange_eV": 8.8, "band_gap_with_spin_orbit_eV": 3.24, "least_direct_gap_with_spin_orbit_eV": 3.44}, "structure": {"cell": {"a": 6.647, "b": 6.658, "c": 8.527, "beta": 108.08}, "sites": [["Ba", "2e", 0.2322, 0.25, 0.4328], ["La", "2e", 0.2743, 0.25, 0.9473], ["Al", "2e", 0.7232, 0.25, 0.8118], ["S", "2e", 0.9183, 0.25, 0.6417], ["S", "2e", 0.918, 0.25, 0.0764], ["S", "4f", 0.5046, 0.0058, 0.2352]], "relaxed_in": "r²SCAN+rVV10", "starting_structure": "a calculated one from the Alexandria database"}, "ground_state": {"method": "r²SCAN+rVV10", "program": "dft", "energy_above_hull_meV_per_atom": 1, "band_gap_eV": 2.1, "magnetic_order": "none"}, "notes_on_the_results": {"notes": ["G₀W₀ starts from r²SCAN without rVV10, whose gap on this structure is 2.14 eV.", "On 16 k-points, with the screening and the empty bands cut off at 100 eV, G₀W₀'s gap is an unconverged 3.06 eV. Extrapolating the mesh, from 6 and 16 points, changes that by +0.01 eV. Extrapolating the basis, by runs with harder PAW files and cutoffs of up to 260 eV on a coarser mesh, and by a remainder that is fitted to higher cutoffs in small cells, changes it by +0.18 eV. The numerical error is about ±0.10 eV, mostly from carrying the basis's effect from the coarser mesh to the edge states.", "Spin–orbit coupling changes r²SCAN's gap by under 0.02 eV."]}, "run_times": {"this_property": ["G₀W₀@r²SCAN quasiparticle energies with their ground state, 4 runs (14 atoms): from 35 s (2 k-points, 863 bands, 100 eV screening cutoff) to 3.1 min (2 k-points, 1,782 bands, 165 eV screening cutoff) on 4 vCPUs (Intel Xeon), summing to 6.3 min.", "G₀W₀@r²SCAN quasiparticle energies with their ground state, 2 runs (14 atoms): 62 s (16 k-points, 863 bands, 100 eV screening cutoff) and 3.1 min (2 k-points, 3,471 bands, 260 eV screening cutoff) on 16 vCPUs (Intel Xeon).", "r²SCAN+rVV10 single point with band energies, 2 runs (14 atoms, 24 k-points): 17 s (bands at 1 k-point) and 22 s (bands at 4 k-points) on 4 vCPUs (Intel Xeon).", "r²SCAN single point (14 atoms, 24 k-points): 9 s on 4 vCPUs (AMD EPYC).", "r²SCAN single point (14 atoms, 120 k-points): 10 s on 16 vCPUs (AMD EPYC).", "r²SCAN single point with band energies (14 atoms, 24 k-points, bands at 76 k-points): 28 s on 16 vCPUs (Intel Xeon).", "r²SCAN single point with band energies, 2 runs (14 atoms, 24 k-points): 11 s (bands at 20 k-points) and 15 s (bands at 21 k-points) on 4 vCPUs (AMD EPYC).", "r²SCAN+SOC single point with band energies (14 atoms, 24 k-points, with a search for the band edges over many further k-points): 45 s on 16 vCPUs (Intel Xeon).", "r²SCAN single point with band energies (14 atoms, 24 k-points, bands at 1 k-point): 17 s on 4 vCPUs (Intel Xeon).", "Together these used 2.0 vCPU-hours."]}}